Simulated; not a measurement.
{"formula": "Mg2ZnTeO6", "space_group": "R3", "property": "band gap", "method": {"name": "HSE06, without phonons or spin–orbit coupling, but for the values that name the coupling", "program": "dft"}, "notes": ["HSE06's band edges were sought on its k-mesh, at points where the ground state's bands lie at or near their edges, and where its own levels pointed to a narrower gap. So a place that symmetry doesn't fix is usually taken from those bands, and is only rough.", "The change that spin–orbit coupling makes to the gap is from HSE06 made self-consistent with it.", "Coordinates of k are in the reciprocal axes of the conventional cell."], "values": {"band_gap_eV": 4.17, "gap_type": "indirect", "valence_top_at": "near k = (0, 0, 0.59)", "conduction_bottom_at": "Γ", "least_direct_gap_eV": 4.31, "least_direct_gap_at": "near k = (0, 0, 0.14)", "band_gap_with_spin_orbit_eV": 4.17, "least_direct_gap_with_spin_orbit_eV": 4.31}, "structure": {"cell": {"a": 5.161, "c": 13.894}, "sites": [["Mg", "3a", 0, 0, 0], ["Mg", "3a", 0, 0, 0.49], ["Zn", "3a", 0, 0, 0.2162], ["Te", "3a", 0, 0, 0.6953], ["O", "9b", 0.001, 0.7099, 0.6043], ["O", "9b", 0.0299, 0.3351, 0.7639]], "relaxed_in": "r²SCAN", "starting_structure": "a calculated one from the Alexandria database"}, "ground_state": {"method": "r²SCAN", "program": "dft", "energy_above_hull_meV_per_atom": 25, "band_gap_eV": 2.99, "band_gap_with_spin_orbit_eV": 2.99, "magnetic_order": "none"}, "notes_on_the_results": {"notes": ["At their nearest, the two edges' k-points lie 0.27 Å⁻¹ apart."], "on_the_method": {"known_error": "In our tests on crystals other than halides to which it gave 4 to 6 eV, HSE06 missed 14 measured band gaps by 0.4 eV on average, nearly always too narrow, and 28 edges of absorption by as much, either way."}}, "run_times": {"this_property": ["HSE06 single point with band energies, 2 runs (10 atoms): 20 s (50 k-points, bands at 2 k-points) and 23 s (98 k-points, bands at 5 k-points) on 16 vCPUs (AMD EPYC).", "HSE06+SOC single point with band energies (10 atoms, 50 k-points, bands at 2 k-points): 1.9 min on 16 vCPUs (AMD EPYC).", "Together these used 42 vCPU-minutes."]}}